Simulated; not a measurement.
{"formula": "TaMnCoAl", "space_group": "F-43m", "property": "elastic stiffness", "method": {"name": "r²SCAN, from the stresses under strains of about 1% with the atoms relaxed, at 0 K", "program": "dft", "known_error": "In our tests of r²SCAN on semiconductors and insulators without moments, the bulk modulus was typically 6% from the measured one (167 crystals), and the shear modulus 4%, mostly too high (57). The strained cells have tetrahedra with Blöchl's correction."}, "notes": ["The constants are the independent ones, in Voigt's notation.", "The first three moduli are a polycrystal's, as Hill's means of Reuss's and Voigt's bounds, and they give the sound speeds and the Debye temperature. The hydrostatic bulk modulus is a single crystal's, in the limit of zero pressure. The minimum conductivity is Cahill's estimate of what vibrations alone would carry in the same solid fully disordered, at high temperature, and isn't the crystal's.", "An elastically stable crystal can still have unstable vibrations.", "The values leave out spin–orbit coupling.", "The remaining notes are on the crystal's structure and ground state.", "r²SCAN puts the magnetic metals Cr, Fe and Co too low in energy beside many of their compounds, so one that has been made can seem unstable, most of all where that element is among its competing phases.", "In an intermetallic compound, boride, carbide or silicide of a transition metal, the gap in r²SCAN can be too wide as well as too narrow."], "structure": {"cell": {"a": 5.898}, "sites": [["Ta", "4a", 0, 0, 0], ["Mn", "4c", 0.25, 0.25, 0.25], ["Co", "4d", 0.75, 0.75, 0.75], ["Al", "4b", 0.5, 0.5, 0.5]], "relaxed_in": "r²SCAN", "starting_structure": "a calculated one from the Open Quantum Materials Database"}, "values": {"bulk_modulus_GPa": 228, "shear_modulus_GPa": 146, "young_modulus_GPa": 360, "poisson_ratio": 0.24, "elastically_stable": true, "elastic_constants_GPa": {"C11": 418, "C12": 133, "C44": 148}, "density_g_per_cm3": 10.4, "hydrostatic_bulk_modulus_GPa": 228, "bulk_modulus_bounds_GPa": [228, 228], "shear_modulus_bounds_GPa": [146, 146], "universal_anisotropy_index": 0.0, "bulk_over_shear_modulus": 1.57, "young_moduli_along_x_y_z_GPa": [354, 354, 354], "linear_compressibilities_along_x_y_z_per_TPa": [1.46, 1.46, 1.46], "longitudinal_sound_speed_km_per_s": 6.37, "transverse_sound_speed_km_per_s": 3.74, "mean_sound_speed_km_per_s": 4.15, "debye_temperature_K": 527, "minimum_lattice_thermal_conductivity_W_per_m_K": 1.4}, "ground_state": {"method": "r²SCAN", "program": "dft", "energy_above_hull_meV_per_atom": 59, "magnetic_order": "none"}, "run_times": {"this_property": ["r²SCAN relaxation in a fixed cell for the elastic constants, 2 runs (4 atoms, 18×18×18 k-mesh, 4 steps): 17 to 22 s each on 16 vCPUs (AMD EPYC)."]}}